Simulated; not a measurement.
{"material": "amorphous ZrO₂ on SiGe₃", "family": "amorphous insulators on silicon, germanium and other cubic channels", "design": {"channel": "SiGe3", "host": "Zr", "guest": null, "share": 0.2, "nitrogen": 0}, "what": "one periodic stack of amorphous ZrO₂ and SiGe₃(001), with two interfaces", "formula": "Zr39Ge64O94Si24", "method": "A stack is periodic, with two abrupt interfaces on SiGe₃(001), and has no native oxide, interlayer, hydrogen or fixed charge. The insulator has just enough extra anions to take the electrons of the faces' cut bonds. The channel is an unstrained, ordered cell of eight atoms, and not a random alloy. The insulator was melted and quenched between the faces by the learned potential PET-MAD, with every mass set to 25 u, under restraints that keep the channel whole, its back bonds free of anions, the anions apart and the film unpolarised. Then r²SCAN relaxed it for up to about eight steps at one k-point, with the channel's inner planes held, and lined up the two sides by the potentials at their atoms. The insulator's edges are medians over 6 cells of the glass alone, which PET-MAD quenched and r²SCAN relaxed. They are from PBE0 with 1/ε∞ of exact exchange, in one snapshot of PET-MAD's zero-point and 300 K vibrations. The channel's edges are HSE06's at r²SCAN's lattice, with the valence edge raised as spin–orbit coupling raises r²SCAN's. The code is our DFT code, but for the channel's lattice and spin–orbit shift and the glass's ε∞, which are VASP's.", "check_against_measurements": {"summary": "This method failed its check, against internal photoemission from one group on 12 channels and photoemission from seven groups on silicon. Between channels, a change in the insulator's conduction edge over the channel's valence edge was 0.68 eV off (root mean square), where 0.5 was allowed and predicting no change gives 0.70. A change of insulator was 0.69 eV off for electrons, against 0.64, and 0.87 for holes, against 0.92. Without silica, both were about twice as far off as predicting no change. Against internal photoemission, the conduction edges of insulators other than silica lay 0.5 eV too low on silicon, on average, and 0.5 eV too high on germanium. Barriers for holes were 0.7 eV too high on average, and Al₂O₃'s and HfO₂'s on silicon 0.9 to 2.3 eV too high. Nine of the alloy channels weren't compared, SiGe among them. The channel's gap, which the barrier for electrons subtracts, is unchecked, as are the density, the permittivity and the bonds.", "properties": {}}, "caveats": ["The potential feels no long-range field, and it sets where the ions near the interface end up, and so the interface's dipole. Melting eight pairs again in r²SCAN moved their mean barriers by up to 0.7 eV, and the standard errors leave that out.", "A stack has a gap if r²SCAN gives it over 0.3 eV at its one k-point. The others are averaged in, and the mean is unsound if they are the majority.", "By our own rule, a cell is partly crystallised if its cations' strongest Bragg peak is over half a perfect crystal's. Glassy ones have 0.15 to 0.4 of it, and some lie between.", "The hybrid's gaps of these glasses can miss those of real films by about 2 eV either way. Silica's is 9.9 eV against a measured 8.9 (Afanas'ev and Stesmans, 2000)."], "this_stack": {"electron_barrier_ev": 2.096, "hole_barrier_ev": 2.534, "r2scan_gap_at_one_k_point_ev": 1.207}, "mean_of_all_stacks": {"electron_barrier_ev": 1.693, "hole_barrier_ev": 2.937, "percent_with_a_gap": 90.0}, "partly_crystallised": false, "strongest_bragg_peak_of_the_cations": 0.396, "mean_atom_of_the_channel_faces": {"bonds_to_insulator_anions": 2.0, "bonds_to_insulator_cations": 0.0, "bonds_along_the_face": 0.0, "share_with_under_four_bonds": 0.0}, "largest_force_left_ev_angstrom": 0.13, "quench_ps": 13.8, "structure_from_learned_potential": {"lattice_angstrom": [[11.229, 0.0, 0.0], [0.0, 11.229, 0.0], [0.0, 0.0, 30.553]], "sites_fractional": [["Ge", 0.9826, 0.9707, 0.4623], ["Ge", 0.2563, 0.2829, 0.459], ["Ge", 0.017, 0.5079, 0.4546], ["Ge", 0.2253, 0.719, 0.4597], ["Ge", 0.518, 0.0162, 0.4565], ["Ge", 0.7543, 0.2365, 0.4549], ["Ge", 0.4864, 0.4709, 0.4514], ["Ge", 0.7522, 0.7729, 0.4665], ["Ge", 0.3628, 0.125, 0.4164], ["Ge", 0.3727, 0.6219, 0.4124], ["Ge", 0.8865, 0.1155, 0.4116], ["Ge", 0.8638, 0.6265, 0.4182], ["Si", 0.1329, 0.3855, 0.407], ["Si", 0.1229, 0.8666, 0.4151], ["Si", 0.6321, 0.3685, 0.4093], ["Si", 0.63, 0.8765, 0.4125], ["Si", 0.2443, 0.9957, 0.3703], ["Si", 0.2543, 0.5042, 0.3646], ["Si", 0.751, 0.9992, 0.3674], ["Si", 0.7499, 0.5014, 0.3686], ["Ge", 0.0053, 0.2517, 0.3675], ["Ge", 0.9944, 0.7475, 0.3696], ["Ge", 0.4971, 0.2446, 0.3682], ["Ge", 0.5021, 0.7519, 0.369], ["Ge", 0.1264, 0.1236, 0.3216], ["Ge", 0.3736, 0.3764, 0.3216], ["Ge", 0.1264, 0.6236, 0.3216], ["Ge", 0.3736, 0.8764, 0.3216], ["Ge", 0.6264, 0.1236, 0.3216], ["Ge", 0.8736, 0.3764, 0.3216], ["Ge", 0.6264, 0.6236, 0.3216], ["Ge", 0.8736, 0.8764, 0.3216], ["Ge", 0.0014, 0.9986, 0.2746], ["Ge", 0.2486, 0.2514, 0.2746], ["Ge", 0.0014, 0.4986, 0.2746], ["Ge", 0.2486, 0.7514, 0.2746], ["Ge", 0.5014, 0.9986, 0.2746], ["Ge", 0.7486, 0.2514, 0.2746], ["Ge", 0.5014, 0.4986, 0.2746], ["Ge", 0.7486, 0.7514, 0.2746], ["Ge", 0.3736, 0.1236, 0.2287], ["Ge", 0.3736, 0.6236, 0.2287], ["Ge", 0.8736, 0.1236, 0.2287], ["Ge", 0.8736, 0.6236, 0.2287], ["Si", 0.1264, 0.3764, 0.2287], ["Si", 0.1264, 0.8764, 0.2287], ["Si", 0.6264, 0.3764, 0.2287], ["Si", 0.6264, 0.8764, 0.2287], ["Si", 0.2486, 0.9986, 0.1838], ["Si", 0.2486, 0.4986, 0.1838], ["Si", 0.7486, 0.9986, 0.1838], ["Si", 0.7486, 0.4986, 0.1838], ["Ge", 0.0014, 0.2514, 0.1838], ["Ge", 0.0014, 0.7514, 0.1838], ["Ge", 0.5014, 0.2514, 0.1838], ["Ge", 0.5014, 0.7514, 0.1838], ["Ge", 0.1264, 0.1236, 0.1378], ["Ge", 0.3736, 0.3764, 0.1378], ["Ge", 0.1264, 0.6236, 0.1378], ["Ge", 0.3736, 0.8764, 0.1378], ["Ge", 0.6264, 0.1236, 0.1378], ["Ge", 0.8736, 0.3764, 0.1378], ["Ge", 0.6264, 0.6236, 0.1378], ["Ge", 0.8736, 0.8764, 0.1378], ["Ge", 0.9997, 0.0036, 0.0872], ["Ge", 0.2489, 0.2482, 0.0901], ["Ge", 0.0036, 0.5029, 0.0901], ["Ge", 0.2478, 0.7475, 0.0883], ["Ge", 0.5008, 0.0021, 0.0928], ["Ge", 0.7503, 0.2491, 0.0882], ["Ge", 0.5073, 0.4932, 0.089], ["Ge", 0.7493, 0.7519, 0.0901], ["Ge", 0.3746, 0.1153, 0.0451], ["Ge", 0.3783, 0.6151, 0.0438], ["Ge", 0.875, 0.1328, 0.0376], ["Ge", 0.8724, 0.624, 0.0431], ["Si", 0.1342, 0.3825, 0.0458], ["Si", 0.1262, 0.8772, 0.0416], ["Si", 0.6281, 0.3676, 0.0395], ["Si", 0.6276, 0.8871, 0.0478], ["Si", 0.2771, 0.971, 0.0004], ["Si", 0.2874, 0.4618, 0.9995], ["Si", 0.7477, 0.9936, 0.9974], ["Si", 0.7676, 0.4835, 0.9988], ["Ge", 0.9903, 0.293, 0.9962], ["Ge", 0.9744, 0.7768, 0.9955], ["Ge", 0.4872, 0.2395, 0.9912], ["Ge", 0.492, 0.7709, 0.0049], ["O", 0.3648, 0.4049, 0.8474], ["Zr", 0.6343, 0.6927, 0.5758], ["O", 0.7055, 0.0217, 0.9467], ["O", 0.1688, 0.1505, 0.6], ["O", 0.6113, 0.493, 0.5961], ["O", 0.1738, 0.0563, 0.8709], ["O", 0.9438, 0.8522, 0.7785], ["Zr", 0.1587, 0.7983, 0.6527], ["Zr", 0.647, 0.506, 0.6691], ["O", 0.223, 0.804, 0.9135], ["Zr", 0.0565, 0.1999, 0.8899], ["Zr", 0.6044, 0.0751, 0.8826], ["O", 0.2396, 0.9265, 0.5877], ["O", 0.0182, 0.8526, 0.6046], ["O", 0.1475, 0.9776, 0.6677], ["Zr", 0.3798, 0.5582, 0.632], ["Zr", 0.3238, 0.1089, 0.9038], ["Zr", 0.2484, 0.949, 0.7307], ["O", 0.4342, 0.1336, 0.8435], ["O", 0.7807, 0.0445, 0.8645], ["Zr", 0.7834, 0.8744, 0.8224], ["O", 0.2968, 0.7852, 0.5043], ["Zr", 0.4281, 0.9355, 0.8166], ["O", 0.4591, 0.0537, 0.613], ["O", 0.3422, 0.8605, 0.6707], ["O", 0.6352, 0.1291, 0.4647], ["Zr", 0.4732, 0.7594, 0.7041], ["O", 0.4911, 0.4116, 0.6734], ["O", 0.1439, 0.7959, 0.8208], ["O", 0.5565, 0.4762, 0.8041], ["Zr", 0.0537, 0.6988, 0.7741], ["O", 0.6187, 0.636, 0.7267], ["O", 0.3598, 0.6179, 0.6969], ["O", 0.6668, 0.7449, 0.5125], ["O", 0.541, 0.7489, 0.9502], ["O", 0.7018, 0.0674, 0.5919], ["Zr", 0.8753, 0.9388, 0.9169], ["O", 0.0856, 0.3692, 0.8537], ["Zr", 0.6046, 0.968, 0.6319], ["O", 0.2451, 0.2621, 0.9015], ["O", 0.0642, 0.299, 0.9464], ["O", 0.2954, 0.597, 0.7794], ["Zr", 0.3922, 0.778, 0.9065], ["Zr", 0.6704, 0.6522, 0.9054], ["O", 0.2324, 0.468, 0.6614], ["O", 0.6007, 0.1551, 0.6798], ["Zr", 0.0918, 0.7179, 0.882], ["O", 0.5102, 0.0009, 0.5135], ["O", 0.7246, 0.721, 0.7956], ["O", 0.3527, 0.0821, 0.7056], ["Zr", 0.3567, 0.7939, 0.5659], ["O", 0.4917, 0.1731, 0.936], ["O", 0.5396, 0.2647, 0.5485], ["O", 0.0918, 0.5331, 0.7364], ["O", 0.2449, 0.052, 0.9591], ["O", 0.076, 0.0217, 0.7512], ["O", 0.6042, 0.9601, 0.8277], ["O", 0.1544, 0.7861, 0.721], ["Zr", 0.7251, 0.2407, 0.7147], ["Zr", 0.1923, 0.3391, 0.6183], ["O", 0.9394, 0.1358, 0.5817], ["O", 0.1211, 0.6104, 0.48], ["Zr", 0.07, 0.0084, 0.5774], ["O", 0.7286, 0.4268, 0.7267], ["O", 0.7667, 0.347, 0.6516], ["O", 0.7605, 0.5543, 0.8605], ["O", 0.0294, 0.6537, 0.6553], ["Zr", 0.6304, 0.1247, 0.5382], ["O", 0.2645, 0.6932, 0.6123], ["O", 0.354, 0.3377, 0.7517], ["O", 0.8195, 0.1561, 0.7622], ["Zr", 0.4841, 0.2976, 0.8126], ["O", 0.8, 0.6191, 0.6678], ["O", 0.6162, 0.8602, 0.6887], ["O", 0.2573, 0.6053, 0.8716], ["O", 0.5659, 0.5079, 0.4985], ["Zr", 0.2997, 0.06, 0.6379], ["O", 0.8103, 0.6429, 0.5778], ["Zr", 0.9573, 0.5272, 0.6918], ["O", 0.383, 0.3606, 0.9849], ["Zr", 0.993, 0.2569, 0.5273], ["Zr", 0.9071, 0.0019, 0.7284], ["O", 0.8494, 0.888, 0.9864], ["Zr", 0.9297, 0.4663, 0.8637], ["Zr", 0.2684, 0.4896, 0.73], ["O", 0.4177, 0.8639, 0.7547], ["O", 0.7974, 0.22, 0.5118], ["Zr", 0.4453, 0.2433, 0.7017], ["O", 0.8791, 0.8589, 0.6874], ["O", 0.869, 0.3923, 0.9822], ["O", 0.7533, 0.932, 0.7567], ["O", 0.4443, 0.6272, 0.5654], ["O", 0.0204, 0.3614, 0.6656], ["O", 0.6386, 0.2306, 0.8475], ["O", 0.8361, 0.3942, 0.8052], ["Zr", 0.7225, 0.5313, 0.7869], ["O", 0.0273, 0.3468, 0.5811], ["O", 0.4417, 0.9521, 0.8924], ["Zr", 0.9071, 0.2551, 0.6328], ["O", 0.8851, 0.2931, 0.8821], ["O", 0.4025, 0.7741, 0.839], ["O", 0.7228, 0.8292, 0.6115], ["O", 0.0398, 0.0358, 0.5117], ["O", 0.2655, 0.9967, 0.795], ["O", 0.9543, 0.3986, 0.4892], ["Zr", 0.8202, 0.2155, 0.8277], ["Zr", 0.4019, 0.5764, 0.8306], ["O", 0.5382, 0.6524, 0.6463], ["O", 0.9818, 0.1268, 0.8299], ["O", 0.8695, 0.1361, 0.6804], ["O", 0.5067, 0.6237, 0.8845], ["O", 0.3761, 0.3767, 0.4796], ["O", 0.1603, 0.2515, 0.5027], ["O", 0.3718, 0.8672, 0.984], ["O", 0.998, 0.6144, 0.8279], ["O", 0.7153, 0.5583, 0.9583], ["O", 0.2374, 0.519, 0.9558], ["O", 0.9827, 0.7796, 0.9369], ["O", 0.3138, 0.244, 0.6522], ["O", 0.569, 0.2488, 0.7561], ["O", 0.9575, 0.879, 0.8608], ["Zr", 0.0872, 0.9758, 0.8187], ["O", 0.7396, 0.8094, 0.8866], ["Zr", 0.8755, 0.7437, 0.6228], ["O", 0.3304, 0.4216, 0.5856], ["Zr", 0.757, 0.7658, 0.7262], ["Zr", 0.2062, 0.4424, 0.8956], ["O", 0.8673, 0.8769, 0.483], ["O", 0.885, 0.6269, 0.7447], ["Zr", 0.4955, 0.4339, 0.5522], ["O", 0.0438, 0.5506, 0.9057], ["O", 0.5162, 0.8428, 0.5867], ["O", 0.9729, 0.0739, 0.9271]]}, "structure_after_r2scan": {"lattice_angstrom": [[11.229, 0.0, 0.0], [0.0, 11.229, 0.0], [0.0, 0.0, 30.553]], "sites_fractional": [["Ge", 0.9812, 0.9753, 0.4649], ["Ge", 0.2578, 0.2839, 0.4637], ["Ge", 0.0166, 0.5016, 0.4567], ["Ge", 0.2178, 0.7153, 0.4574], ["Ge", 0.5204, 0.0168, 0.4565], ["Ge", 0.7542, 0.2363, 0.4558], ["Ge", 0.4914, 0.4779, 0.4555], ["Ge", 0.7572, 0.7761, 0.4617], ["Ge", 0.3622, 0.1256, 0.4191], ["Ge", 0.373, 0.6212, 0.4136], ["Ge", 0.8881, 0.1185, 0.4126], ["Ge", 0.8669, 0.6222, 0.4187], ["Si", 0.1361, 0.384, 0.4096], ["Si", 0.119, 0.8688, 0.4161], ["Si", 0.6321, 0.3727, 0.412], ["Si", 0.6301, 0.8802, 0.4112], ["Si", 0.2444, 0.9967, 0.3708], ["Si", 0.2549, 0.5022, 0.3652], ["Si", 0.7528, 0.002, 0.3669], ["Si", 0.7498, 0.5013, 0.3685], ["Ge", 0.0079, 0.2532, 0.3677], ["Ge", 0.9942, 0.7472, 0.3695], ["Ge", 0.4975, 0.246, 0.3696], ["Ge", 0.5021, 0.7518, 0.3685], ["Ge", 0.1264, 0.1236, 0.3216], ["Ge", 0.3736, 0.3764, 0.3216], ["Ge", 0.1264, 0.6236, 0.3216], ["Ge", 0.3736, 0.8764, 0.3216], ["Ge", 0.6264, 0.1236, 0.3216], ["Ge", 0.8736, 0.3764, 0.3216], ["Ge", 0.6264, 0.6236, 0.3216], ["Ge", 0.8736, 0.8764, 0.3216], ["Ge", 0.0014, 0.9986, 0.2746], ["Ge", 0.2486, 0.2514, 0.2746], ["Ge", 0.0014, 0.4986, 0.2746], ["Ge", 0.2486, 0.7514, 0.2746], ["Ge", 0.5014, 0.9986, 0.2746], ["Ge", 0.7486, 0.2514, 0.2746], ["Ge", 0.5014, 0.4986, 0.2746], ["Ge", 0.7486, 0.7514, 0.2746], ["Ge", 0.3736, 0.1236, 0.2287], ["Ge", 0.3736, 0.6236, 0.2287], ["Ge", 0.8736, 0.1236, 0.2287], ["Ge", 0.8736, 0.6236, 0.2287], ["Si", 0.1264, 0.3764, 0.2287], ["Si", 0.1264, 0.8764, 0.2287], ["Si", 0.6264, 0.3764, 0.2287], ["Si", 0.6264, 0.8764, 0.2287], ["Si", 0.2486, 0.9986, 0.1838], ["Si", 0.2486, 0.4986, 0.1838], ["Si", 0.7486, 0.9986, 0.1838], ["Si", 0.7486, 0.4986, 0.1838], ["Ge", 0.0014, 0.2514, 0.1838], ["Ge", 0.0014, 0.7514, 0.1838], ["Ge", 0.5014, 0.2514, 0.1838], ["Ge", 0.5014, 0.7514, 0.1838], ["Ge", 0.1264, 0.1236, 0.1378], ["Ge", 0.3736, 0.3764, 0.1378], ["Ge", 0.1264, 0.6236, 0.1378], ["Ge", 0.3736, 0.8764, 0.1378], ["Ge", 0.6264, 0.1236, 0.1378], ["Ge", 0.8736, 0.3764, 0.1378], ["Ge", 0.6264, 0.6236, 0.1378], ["Ge", 0.8736, 0.8764, 0.1378], ["Ge", 0.9967, 0.0041, 0.088], ["Ge", 0.2469, 0.2509, 0.09], ["Ge", 0.0016, 0.5048, 0.0902], ["Ge", 0.245, 0.7486, 0.0888], ["Ge", 0.4982, 0.0035, 0.0935], ["Ge", 0.7466, 0.2518, 0.0888], ["Ge", 0.5016, 0.4956, 0.0891], ["Ge", 0.7477, 0.7531, 0.0909], ["Ge", 0.3703, 0.1148, 0.0455], ["Ge", 0.3694, 0.6145, 0.0428], ["Ge", 0.8676, 0.13, 0.039], ["Ge", 0.8671, 0.6245, 0.0433], ["Si", 0.1292, 0.3837, 0.0448], ["Si", 0.1207, 0.8769, 0.0419], ["Si", 0.6215, 0.3697, 0.0403], ["Si", 0.622, 0.8851, 0.0488], ["Si", 0.2714, 0.9714, 0.0011], ["Si", 0.2782, 0.4638, 0.9966], ["Si", 0.7409, 0.9916, 0.9991], ["Si", 0.76, 0.4843, 0.9997], ["Ge", 0.98, 0.2899, 0.9999], ["Ge", 0.9673, 0.7773, 0.9967], ["Ge", 0.4806, 0.2407, 0.9924], ["Ge", 0.4854, 0.7701, 0.0067], ["O", 0.3496, 0.4145, 0.8464], ["Zr", 0.6203, 0.6686, 0.5631], ["O", 0.6929, 0.0201, 0.9497], ["O", 0.1543, 0.1403, 0.6001], ["O", 0.5808, 0.4872, 0.5993], ["O", 0.1557, 0.0599, 0.8723], ["O", 0.9134, 0.8681, 0.7835], ["Zr", 0.1383, 0.7799, 0.6535], ["Zr", 0.6181, 0.5011, 0.6698], ["O", 0.2179, 0.7846, 0.9135], ["Zr", 0.0368, 0.2027, 0.8918], ["Zr", 0.5878, 0.0787, 0.8844], ["O", 0.2219, 0.9213, 0.5831], ["O", 0.9965, 0.8258, 0.6027], ["O", 0.111, 0.9662, 0.6578], ["Zr", 0.3531, 0.5571, 0.6274], ["Zr", 0.3069, 0.1153, 0.9035], ["Zr", 0.2187, 0.95, 0.7307], ["O", 0.4149, 0.1367, 0.8444], ["O", 0.7617, 0.0409, 0.8654], ["Zr", 0.7489, 0.8786, 0.8215], ["O", 0.2918, 0.7851, 0.5008], ["Zr", 0.4051, 0.9406, 0.8144], ["O", 0.4407, 0.0122, 0.6143], ["O", 0.3072, 0.8618, 0.6737], ["O", 0.6341, 0.132, 0.4654], ["Zr", 0.4302, 0.7331, 0.7094], ["O", 0.4542, 0.421, 0.6792], ["O", 0.1237, 0.7996, 0.8169], ["O", 0.5443, 0.4752, 0.807], ["Zr", 0.0175, 0.7113, 0.7739], ["O", 0.5946, 0.6271, 0.7272], ["O", 0.2854, 0.6367, 0.685], ["O", 0.6661, 0.7409, 0.506], ["O", 0.5322, 0.7433, 0.952], ["O", 0.6858, 0.0386, 0.593], ["Zr", 0.8629, 0.9343, 0.9171], ["O", 0.0662, 0.3674, 0.8535], ["Zr", 0.5865, 0.9229, 0.6261], ["O", 0.229, 0.268, 0.902], ["O", 0.0495, 0.2895, 0.9495], ["O", 0.3561, 0.6093, 0.762], ["Zr", 0.3879, 0.7877, 0.9082], ["Zr", 0.6563, 0.6494, 0.9054], ["O", 0.2138, 0.4363, 0.6619], ["O", 0.5642, 0.1641, 0.6829], ["Zr", 0.0759, 0.7203, 0.8797], ["O", 0.5172, 0.9979, 0.5136], ["O", 0.6922, 0.7239, 0.7958], ["O", 0.3053, 0.0904, 0.7051], ["Zr", 0.3379, 0.7895, 0.5624], ["O", 0.4815, 0.1777, 0.9369], ["O", 0.5417, 0.2525, 0.5522], ["O", 0.0788, 0.5437, 0.741], ["O", 0.238, 0.0504, 0.9596], ["O", 0.0502, 0.0218, 0.75], ["O", 0.5816, 0.9634, 0.8282], ["O", 0.1172, 0.7915, 0.722], ["Zr", 0.6963, 0.2392, 0.7148], ["Zr", 0.1915, 0.319, 0.6132], ["O", 0.9218, 0.129, 0.5865], ["O", 0.1171, 0.609, 0.4815], ["Zr", 0.047, 0.9941, 0.5861], ["O", 0.7085, 0.424, 0.7272], ["O", 0.7271, 0.3354, 0.651], ["O", 0.7437, 0.5538, 0.8607], ["O", 0.0086, 0.6373, 0.6566], ["Zr", 0.6387, 0.1161, 0.539], ["O", 0.2386, 0.6891, 0.606], ["O", 0.3224, 0.3425, 0.7523], ["O", 0.7911, 0.1539, 0.764], ["Zr", 0.4674, 0.3012, 0.8138], ["O", 0.779, 0.6016, 0.6663], ["O", 0.5772, 0.8429, 0.6886], ["O", 0.2258, 0.6016, 0.8558], ["O", 0.5669, 0.5108, 0.5053], ["Zr", 0.2843, 0.0442, 0.6367], ["O", 0.7955, 0.6089, 0.5709], ["Zr", 0.9315, 0.5226, 0.6976], ["O", 0.374, 0.3587, 0.9883], ["Zr", 0.992, 0.2449, 0.5306], ["Zr", 0.878, 0.0013, 0.7282], ["O", 0.8429, 0.888, 0.9878], ["Zr", 0.9134, 0.4688, 0.8633], ["Zr", 0.2486, 0.4921, 0.7263], ["O", 0.3915, 0.8688, 0.7541], ["O", 0.7978, 0.2159, 0.513], ["Zr", 0.4133, 0.2457, 0.7017], ["O", 0.8502, 0.8558, 0.6893], ["O", 0.8601, 0.3893, 0.9859], ["O", 0.7203, 0.9311, 0.7551], ["O", 0.4222, 0.6161, 0.5637], ["O", 0.9689, 0.3591, 0.676], ["O", 0.6214, 0.232, 0.8491], ["O", 0.8216, 0.396, 0.8053], ["Zr", 0.7043, 0.5338, 0.7861], ["O", 0.016, 0.3363, 0.5866], ["O", 0.4296, 0.9597, 0.8946], ["Zr", 0.8783, 0.2561, 0.6348], ["O", 0.8663, 0.2971, 0.8833], ["O", 0.3825, 0.7814, 0.8397], ["O", 0.7042, 0.7858, 0.6092], ["O", 0.0245, 0.0436, 0.5159], ["O", 0.2415, 0.0024, 0.7949], ["O", 0.9592, 0.3895, 0.4919], ["Zr", 0.8021, 0.2189, 0.8278], ["Zr", 0.3907, 0.5874, 0.8275], ["O", 0.4962, 0.6446, 0.6515], ["O", 0.9616, 0.1299, 0.8312], ["O", 0.8389, 0.1343, 0.6815], ["O", 0.4895, 0.6303, 0.883], ["O", 0.3826, 0.3779, 0.4838], ["O", 0.1669, 0.2545, 0.5095], ["O", 0.3662, 0.8674, 0.9849], ["O", 0.9725, 0.6224, 0.8285], ["O", 0.7099, 0.5559, 0.9579], ["O", 0.2414, 0.5159, 0.9501], ["O", 0.9744, 0.7773, 0.9385], ["O", 0.3265, 0.2271, 0.6417], ["O", 0.5413, 0.2528, 0.7576], ["O", 0.9573, 0.8787, 0.8647], ["Zr", 0.0656, 0.9818, 0.8192], ["O", 0.7258, 0.8065, 0.8869], ["Zr", 0.86, 0.7057, 0.6168], ["O", 0.3149, 0.4139, 0.5819], ["Zr", 0.7194, 0.7701, 0.7238], ["Zr", 0.1948, 0.4471, 0.8897], ["O", 0.8649, 0.879, 0.4837], ["O", 0.8545, 0.6305, 0.747], ["Zr", 0.4801, 0.4151, 0.5522], ["O", 0.0324, 0.5519, 0.9045], ["O", 0.5093, 0.8192, 0.5774], ["O", 0.952, 0.0745, 0.9279]]}, "definitions": "The barrier for holes is the channel's valence edge less the insulator's, and that for electrons is the insulator's conduction edge less the channel's. By our own rule, the glass's valence edge passes over one filled level for every 20 anions, which in oxides usually puts it 0.2 to 0.7 eV under the highest, and with nitrogen can put it further. Its conduction edge passes over up to as many empty levels that are spread over fewer than ten atoms.", "run_times": ["r²SCAN and HSE06 on the channel's crystal in our DFT code (8 atoms): 227 s on 16 vCPUs (AMD EPYC).", "melt, quench and vibrations of the glass with PET-MAD, 6 runs (99 atoms): 888 to 1,535 s each on 4 vCPUs (AMD EPYC, Intel Xeon).", "r²SCAN relaxation of the glass in our DFT code, 6 runs (99 atoms): 70 to 394 s each on 16 vCPUs (AMD EPYC, Intel Xeon).", "levels of the glass in our DFT code, once with HSE06 and twice with dielectric-dependent PBE0, 6 runs (99 atoms): 195 to 486 s each on 16 vCPUs (AMD EPYC, Intel Xeon).", "melt and quench of the insulator on the channel with PET-MAD, 10 runs (221 atoms): 616 to 1,174 s each on 16 vCPUs (AMD EPYC, Intel Xeon).", "r²SCAN relaxation of the stack in our DFT code, 10 runs (221 atoms): 166 to 935 s each on 16 vCPUs (AMD EPYC, Intel Xeon)."]}